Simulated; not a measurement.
{"formula": "Nb3MnIr4", "space_group": "Pmma", "property": "Mössbauer parameters", "of": {"nucleus": "193Ir"}, "method": {"name": "r²SCAN", "program": "dft", "known_error": "These runs use the DFT code's usual PAW data, as the ground state did."}, "notes": ["The hyperfine field rests on the calculated magnetic order, leaves out its orbital and dipolar parts, which can be as large, and isn't given as a value. It has hardly been tested at this nucleus, and may be several times off.", "Spin–orbit coupling is left out, which can move the gradients at and beside Ir. In our tests it moved some heavy elements' by next to nothing, and Bi's in Bi₂Se₃ by over half.", "The gradients are those of the magnetic state, whose order, uneven filling of the orbitals or slight distortion can give a site a gradient or an asymmetry that the structure's symmetry forbids.", "The remaining notes are on the crystal's structure and ground state.", "r²SCAN can give a metal moments that are too large, or that the real one lacks, and can choose the wrong order."], "caution": "Some of these results are doubtful; see the notes after them.", "values": {"sites": {"Ir1": {"isomer_shift_mm_per_s": 1.06, "quadrupole_splitting_mm_per_s": 1.37, "Vzz_1e21_V_per_m2": 8.34, "asymmetry": 0.63, "Vzz_axis": "at 36° to its shortest bond (to Nb)", "contact_hyperfine_field_T": null}, "Ir2": {"isomer_shift_mm_per_s": 1.04, "quadrupole_splitting_mm_per_s": 0.85, "Vzz_1e21_V_per_m2": 5.23, "asymmetry": 0.59, "Vzz_axis": "towards a neighbouring Nb", "contact_hyperfine_field_T": null}}, "mean_isomer_shift_mm_per_s": 1.05}, "structure": {"cell": {"a": 9.056, "b": 5.692, "c": 4.785}, "sites": [["Nb", "2a", 0, 0, 0], ["Nb", "2e", 0.25, 0, 0.3778], ["Nb", "2f", 0.25, 0.5, 0.3545], ["Mn", "2b", 0, 0.5, 0], ["Ir", "4h", 0, 0.2545, 0.5], ["Ir", "4k", 0.25, 0.2581, 0.8654]], "relaxed_in": "r²SCAN", "starting_structure": "a calculated one from the Alexandria database"}, "ground_state": {"method": "r²SCAN", "program": "dft", "energy_above_hull_meV_per_atom": 30, "magnetic_order": "antiferromagnetic"}, "notes_on_the_results": {"notes": ["The parameters are for atoms at rest. Velocities are for the γ ray of 73 keV. The splitting has the sign of eQVzz, for the ground level's tabulated quadrupole moment Q of +751 mb (Stone, IAEA, INDC(NDS)-0833, 2021). A site's number counts its element's sites in the structure's order.", "At Ir1, a coarser mesh of k-points changes the quadrupole splitting by 0.07 mm/s.", "At Ir1 the calculation gives a contact hyperfine field of zero.", "At Ir2, a coarser mesh of k-points changes the quadrupole splitting by 0.05 mm/s.", "At Ir2 the calculation gives a contact hyperfine field of size 35.5 T.", "By Löwdin's projections in the DFT code, Ir1's d orbitals hold 7.97 electrons, and dxy + dx²−y² − (dxz + dyz)/2 − dz² is −0.02, with z along the axis of Vzz; Ir2's d orbitals hold 7.94 electrons, and dxy + dx²−y² − (dxz + dyz)/2 − dz² is +0.03, with z along the axis of Vzz. These counts move charge from anions to cations, so they compare only between sites with like neighbours, and to about 0.03 electron. A positive imbalance makes Vzz more positive, but uneven p orbitals, which aren't counted, often outweigh it.", "The isomer shift is against Ir metal, from the density at the nucleus by a straight line that is fitted to the measured shifts of 7 sites. So few sites make the known error itself unsure, and five of them are complex ions, which we calculated in salts of our own choice."]}, "run_times": {"this_property": ["r²SCAN single point with electric field gradients (32 atoms, 224 k-points, spin-polarised): 6.4 min on 16 vCPUs (Intel Xeon).", "r²SCAN single point with electric field gradients on a coarser k-mesh as a check (32 atoms, 120 k-points, spin-polarised): 81 s on 16 vCPUs (Intel Xeon).", "r²SCAN single point (32 atoms, 180 k-points, spin-polarised): 3.8 min on 16 vCPUs (Intel Xeon).", "Together these used 3.1 vCPU-hours."]}}